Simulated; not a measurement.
{"title": "Further dissociation, on bare wurtzite ZnO(10-10): first AlMe₃ monomer dissociates at its bond to Me; and in this step the fragment gives Me to the face", "sort": "further dissociation", "process": "Steps of this sort occur in chemical vapour and atomic layer deposition. These molecules and this surface are one of many combinations that were calculated for comparison, and need not be a working process.", "equation": "AlMe₂* → AlMe* + Me*", "notation": "A star marks what is bound to the surface. Me is methyl.", "surface": "bare wurtzite ZnO(10-10), carrying the product of AlMe₃ → AlMe₂* + Me*. Its Al atom is bonded to two O and one Zn of the face's own", "molecules": ["AlMe₃, trimethylaluminium (TMA)"], "series": [{"series": "on several surfaces: first AlMe₃ monomer dissociates at its bond to Me; and in this step the fragment gives Me to the face", "what_changes": "the surface", "here": "bare wurtzite ZnO(10-10)"}, {"series": "on bare wurtzite ZnO(10-10): first MMe₃ dissociates at its bond to Me; and in this step the fragment gives Me to the face", "what_changes": "the central atom M", "here": "Al"}, {"series": "on bare wurtzite ZnO(10-10): AlMe₃ monomer loses one Me after another, the first as it arrives from the gas", "what_changes": "the number of ligands already lost", "here": 1}], "method": {"slab": "The slab was cut from the bulk crystal, with 4 bilayers, of which the lowest 2 are held. Its back is bare and relaxed. The cell has r²SCAN+rVV10's own lattice constants. For this record DFT relaxed all but the 64 held atoms of the slab's 141 (AlZn₆₄C₃H₉O₆₄), in a periodic cell of 12.90 by 10.39 Å at 90° (1.34 nm²) that is 25 Å high.", "dft": "Plane-wave PAW DFT in our DFT code, with a cutoff of 540 eV (around which the plane waves fade out), the Γ point alone, Gaussian smearing of 0.01 eV and a dipole correction. Structures were converged on r²SCAN+rVV10's own forces, to 0.03 eV/Å unless a doubt says otherwise, by our optimiser, in which a learned potential only chooses the next point. Each energy is then a single point with a search for lower electronic states, magnetic ones included. The values in HSE06-D3(BJ), rev-vdW-DF2, RPBE and ωB97M-V are such single points on r²SCAN+rVV10's structures, and not those methods' own minima or saddles. RPBE has no dispersion term, so can put a state that dispersion binds, as it does a large adsorbed molecule, far too high.", "search": "Paths were searched with the potential PET-MAD (PET-MAD-S 1.6, learned from r²SCAN without spin), with D3(BJ) added. From 12 choices of reacting atoms it relaxed 226 poses with the bonds half made, tried to climb from 39 of them to saddles, and drove the bonds from 52 other starts, and found 6 paths, repeats included. The choices were of these sorts: towards a Zn atom bonded to three O, with the Al brought to an O atom bonded to four Zn; towards a Zn atom bonded to three O; towards a Zn atom bonded to one C and three O, with the Al brought to an O atom bonded to four Zn; towards a Zn atom bonded to one C and three O. A second learned potential made 154 further searches for saddles. 6 of the lowest paths were then tried in DFT. The record gives one that runs downhill from the gas if there is one, and otherwise the lowest, preferring those without side reactions. Each saddle has a negative curvature in DFT, and was followed down on both sides. A lower path, or another reaction altogether, may exist.", "zero_point_terms": "They are harmonic, from the vibrations of 18 atoms at and around the reacting bonds, with all the others held. Each is for r²SCAN+rVV10's own states, and needn't suit a method whose value is between others.", "warnings": "The optimiser's points go through the program's interface for dynamics, which can warn of a trajectory's energy whenever the search jumps to an unrelated structure. A real change of electronic state at a given structure shows against its single point, and is then listed as a doubt."}, "known_errors": ["This sort of step hasn't been checked against measurements. Where 17 of our saddles' energies from the gas were set against experiments, mostly for small molecules on silicon and metals, r²SCAN+rVV10 was off by 0.38 eV on average (70% of their mean size), and too low in 16. On the same structures the error was 0.30 eV (55%) in rev-vdW-DF2, 0.28 eV (51%) in RPBE.", "In 97 random steps of this kind, searched with one potential, a second search with twice the tries found a path more than 0.1 eV lower, or one with no barrier, in 16, where barriers averaged 0.9 eV. Three slower ones hadn't ended, and neither search can find a mechanism that wasn't among its routes.", "On our structures, mostly of non-metals, VASP's single points repeated 133 of r²SCAN+rVV10's barriers to 0.008 eV on average (1% of their mean size), and 159 reaction energies to 0.012 eV (1%). A finer k-mesh moved such values by under 0.01 eV on average (under 1%), and by 0.17 eV at most.", "Energies are electronic ones, extrapolated to no smearing, with no zero-point, thermal or entropy terms and no spin–orbit coupling. They hold for this slab and coverage, and the slab's size wasn't varied for this case."], "reacting_bonds": {"site_and_mechanism": "towards a Zn atom bonded to one C and three O, with the Al brought to an O atom bonded to four Zn", "bonds_to_break": ["Al129–C138"], "pairs_that_the_search_drew_together": ["Al129–O105"], "bonds_free_to_break_or_stay": ["O105–Zn98"]}, "outcome": "One saddle was found on the path.", "values": [{"quantity": "barrier", "definition": "The energy of the saddle less that of the surface before the step.", "eV": {"r²SCAN+rVV10": 0.59, "HSE06-D3(BJ)": 0.66, "rev-vdW-DF2": 0.36, "RPBE": 0.19, "ωB97M-V": 0.62}, "agreement": "The slab's 4 methods with dispersion span 0.30 eV, or 51% of r²SCAN+rVV10's value.", "zero_point_term_to_add_eV": {"r²SCAN+rVV10": -0.02}}, {"quantity": "reverse barrier", "definition": "The energy of the saddle less that of the path's end.", "eV": {"r²SCAN+rVV10": 0.67, "HSE06-D3(BJ)": 0.71, "rev-vdW-DF2": 0.45, "RPBE": 0.34, "ωB97M-V": 0.64}, "agreement": "The slab's 4 methods with dispersion span 0.26 eV, or 39% of r²SCAN+rVV10's value.", "zero_point_term_to_add_eV": {"r²SCAN+rVV10": -0.02}}, {"quantity": "reaction energy", "definition": "The energy of the path's end less that of the surface before the step. It's negative where the step releases energy. The product is the minimum in which this path ends, and may not be the lowest.", "eV": {"r²SCAN+rVV10": -0.08, "HSE06-D3(BJ)": -0.06, "rev-vdW-DF2": -0.09, "RPBE": -0.15, "ωB97M-V": -0.01}, "agreement": "The slab's 4 methods with dispersion agree on the sign, and span 0.08 eV. RPBE, without dispersion, has the same sign as r²SCAN+rVV10.", "zero_point_term_to_add_eV": {"r²SCAN+rVV10": 0.0}}], "rate_constants": {"about": "log₁₀ of rates in s⁻¹ over one saddle at one site, by harmonic transition-state theory. Each takes its method's energies, and r²SCAN+rVV10's quantum vibrations of the atoms that the zero-point terms cover, with those under 50 cm⁻¹ raised to that. The spread is that of the methods with dispersion. It isn't the whole error, since tunnelling, other paths, anharmonic motion and the other atoms' entropy are left out. None is given where a barrier is too low for the theory, or from a molecule that the method binds by under 3kT. They haven't been checked against measurements, and aren't rates of growth or etching.", "tables": [{"of": "From the surface before the step over the saddle.", "rates": [{"celsius": 100, "log10_per_second": {"r²SCAN+rVV10": 6.1, "HSE06-D3(BJ)": 5.1, "rev-vdW-DF2": 9.2, "RPBE": 11.4, "ωB97M-V": 5.5}, "spread_in_decades": 4.1}, {"celsius": 200, "log10_per_second": {"r²SCAN+rVV10": 7.8, "HSE06-D3(BJ)": 7.0, "rev-vdW-DF2": 10.2, "RPBE": 12.0, "ωB97M-V": 7.4}, "spread_in_decades": 3.2}, {"celsius": 300, "log10_per_second": {"r²SCAN+rVV10": 8.9, "HSE06-D3(BJ)": 8.3, "rev-vdW-DF2": 10.9, "RPBE": null, "ωB97M-V": 8.6}, "spread_in_decades": 2.6}, {"celsius": 400, "log10_per_second": {"r²SCAN+rVV10": 9.7, "HSE06-D3(BJ)": 9.1, "rev-vdW-DF2": 11.4, "RPBE": null, "ωB97M-V": 9.4}, "spread_in_decades": 2.3}]}, {"of": "Backwards from the path's end over the saddle.", "rates": [{"celsius": 100, "log10_per_second": {"r²SCAN+rVV10": 4.2, "HSE06-D3(BJ)": 3.6, "rev-vdW-DF2": 7.2, "RPBE": 8.6, "ωB97M-V": 4.6}, "spread_in_decades": 3.6}, {"celsius": 200, "log10_per_second": {"r²SCAN+rVV10": 6.1, "HSE06-D3(BJ)": 5.6, "rev-vdW-DF2": 8.5, "RPBE": 9.6, "ωB97M-V": 6.4}, "spread_in_decades": 2.9}, {"celsius": 300, "log10_per_second": {"r²SCAN+rVV10": 7.4, "HSE06-D3(BJ)": 7.0, "rev-vdW-DF2": 9.3, "RPBE": 10.2, "ωB97M-V": 7.6}, "spread_in_decades": 2.3}, {"celsius": 400, "log10_per_second": {"r²SCAN+rVV10": 8.3, "HSE06-D3(BJ)": 7.9, "rev-vdW-DF2": 9.9, "RPBE": 10.7, "ωB97M-V": 8.5}, "spread_in_decades": 2.0}]}]}, "notes": ["A separate search over sites and conformers found no product of this equation alone that lies more than 0.05 eV below this path's."], "states": {"about": "All of these are r²SCAN+rVV10's, unless a key names another method. An atom's number is its place in the cell, and a bonded neighbour is any atom within about 1.3 times the sum of the covalent radii, which at a saddle can be a mere contact. Energies count from the surface before the step, with any arriving gas far away. An imaginary wavenumber is from DFT's curvature along a direction that the optimiser's model gave, so its size is a lower limit. A slab's gap and edges are those of the whole thin slab at its k-points, surface states and underside included, so they aren't the material's own. The dipole is the whole cell's, and is positive where its positive end is on top.", "in_order": [{"state": "the surface before the step", "is": "a minimum", "energy_eV": 0.0, "lengths_Å": {"Al129–C138": 2.07, "Al129–O105": 3.46, "O105–Zn98": 1.94}, "bonded_neighbours_Å": {"Zn98": "O90 1.88, O105 1.94, O122 1.99, O128 2.00", "O105": "Zn119 1.92, Zn113 1.92, Zn98 1.94, Zn81 2.02", "Al129": "O128 1.83, O122 1.84, C130 1.95, C138 2.07", "C138": "H140 1.10, H139 1.10, H141 1.11, Al129 2.07, Zn120 2.25"}, "bader_charges_e": {"Zn98": 1.26, "O105": -1.28, "Al129": 2.47, "C138": -0.76}, "gap_eV": {"r²SCAN+rVV10": 1.28, "HSE06-D3(BJ)": 2.19}, "band_edges_from_the_vacuum_eV": {"r²SCAN+rVV10": {"highest_filled": -5.83, "lowest_empty": -4.56}, "HSE06-D3(BJ)": {"highest_filled": -6.36, "lowest_empty": -4.17}}, "dipole_e_Å": 0.03}, {"state": "the path's start", "is": "a minimum", "energy_eV": 0.0, "lengths_Å": {"Al129–C138": 2.07, "Al129–O105": 3.45, "O105–Zn98": 1.94}}, {"state": "the saddle", "is": "a saddle", "energy_eV": 0.59, "lengths_Å": {"Al129–C138": 3.74, "Al129–O105": 2.48, "O105–Zn98": 2.05}, "imaginary_wavenumber_per_cm": 129, "bonded_neighbours_Å": {"Zn98": "O90 1.82, O128 2.01, O122 2.01, O105 2.05", "O105": "Zn113 1.94, Zn119 1.94, Zn98 2.05, Zn81 2.16", "Al129": "O128 1.76, O122 1.76, C130 1.93", "C138": "H141 1.09, H139 1.09, H140 1.09, Zn120 1.96"}, "bader_charges_e": {"Zn98": 1.23, "O105": -1.32, "Al129": 2.46, "C138": -0.35}, "gap_eV": {"r²SCAN+rVV10": 1.25, "HSE06-D3(BJ)": 2.11}, "dipole_e_Å": -0.11}, {"state": "the path's end", "is": "a minimum", "energy_eV": -0.08, "lengths_Å": {"Al129–C138": 4.35, "Al129–O105": 1.83, "O105–Zn98": 3.37}, "bonded_neighbours_Å": {"Zn98": "O128 1.90, O90 1.93, O106 1.94, O122 2.06", "O105": "Al129 1.83, Zn119 1.95, Zn113 1.99, Zn81 2.02", "Al129": "O128 1.76, O122 1.78, O105 1.83, C130 1.98", "C138": "H139 1.09, H141 1.09, H140 1.09, Zn120 1.94"}, "bader_charges_e": {"Zn98": 1.25, "O105": -1.43, "Al129": 2.51, "C138": -0.33}, "gap_eV": {"r²SCAN+rVV10": 1.28, "HSE06-D3(BJ)": 2.13}, "dipole_e_Å": -0.19, "other_bonds_since_the_reactants": "Zn98–O106 and Zn120–O127 formed, and Zn120–O128 parted"}]}, "structures": {"about": "Positions in Å of the reacting groups and the atoms that hold them, with the vacuum along +z. The slab is periodic in its plane, so two bonded atoms may be printed a cell apart. The minima and saddles are r²SCAN+rVV10's.", "the path's start": "Zn81 0.00 13.05 12.39; O90 0.00 9.69 12.34; Zn98 0.06 10.45 14.06; O105 0.00 12.37 14.28; O106 0.11 7.21 14.39; Zn113 1.61 13.17 14.98; Zn119 -1.59 13.20 14.96; Zn120 -1.49 7.85 15.27; O122 1.29 9.72 15.45; O128 -1.45 9.87 15.23; Al129 -0.18 9.77 16.55; C130 -0.12 11.27 17.81; C138 -0.87 8.03 17.43; H139 -0.01 7.87 18.09; H140 -1.70 8.38 18.06; H141 -1.11 6.99 17.17", "the saddle": "Zn81 0.00 13.03 12.47; O90 0.00 9.64 12.19; Zn98 0.00 10.25 13.90; O105 0.01 12.22 14.47; O106 0.00 7.31 14.41; Zn113 1.61 13.21 14.94; Zn119 -1.60 13.20 14.94; Zn120 -1.56 7.73 15.60; O122 1.37 9.93 15.34; O128 -1.36 9.94 15.34; Al129 0.01 10.53 16.28; C130 0.02 11.51 17.94; C138 -1.91 7.56 17.52; H139 -1.12 8.01 18.13; H140 -2.85 8.06 17.77; H141 -1.98 6.51 17.79", "the path's end": "Zn81 0.02 12.95 12.52; O90 -0.04 9.57 12.36; Zn98 -0.38 9.20 14.23; O105 0.03 12.54 14.50; O106 0.00 7.31 14.37; Zn113 1.72 13.35 15.17; Zn119 -1.63 13.46 14.95; Zn120 -1.67 6.96 15.75; O122 1.32 9.93 15.14; O128 -1.38 10.32 15.40; Al129 0.15 11.16 15.70; C130 0.67 12.09 17.36; C138 -1.74 7.70 17.54; H139 -0.87 8.35 17.72; H140 -2.64 8.30 17.67; H141 -1.73 6.91 18.29"}, "run_times": ["search for the lowest product with the learned potential PET-MAD and D3(BJ), 2 runs (141 atoms): 439 to 897 s each on 16 vCPUs (AMD EPYC, Intel Xeon).", "first guesses at the step's saddles with the learned potential PET-MAD and D3(BJ), 2 runs (141 atoms): 542 to 726 s each on 16 vCPUs (AMD EPYC).", "relaxations with a learned potential, and not DFT, 2 runs (141 atoms): 24 to 59 s each on one shared H100.", "checks of the proposed structures with the learned potential PET-MAD and D3(BJ), 3 runs (141 atoms): 26 to 131 s each on 8 vCPUs (AMD EPYC).", "r²SCAN+rVV10 relaxation in our DFT code, with the learned potential PET-MAD choosing the steps, 7 runs (128 to 141 atoms): 43 to 178 s each on 16 vCPUs (AMD EPYC, Intel Xeon).", "r²SCAN+rVV10 single point in our DFT code, with a search for lower electronic states, 10 runs (128 to 141 atoms): 47 to 165 s each on 16 vCPUs (AMD EPYC, AMD EPYC 9755, Intel Xeon).", "r²SCAN+rVV10 relaxation of a molecule in our DFT code, with the learned potential PET-MAD choosing the steps (13 atoms): 27 s on 8 vCPUs (AMD EPYC).", "r²SCAN+rVV10 single point of a molecule in our DFT code, with a search for lower electronic states (13 atoms): 34 s on 8 vCPUs (AMD EPYC).", "search for the step's paths with the learned potential PET-MAD and D3(BJ) (141 atoms): 9,395 s on 16 vCPUs (AMD EPYC).", "searches for saddles and their ends with a learned potential, and not DFT, 3 runs (141 atoms): 18 to 198 s each on one shared H100.", "turning groups about their bonds, with no energies: 2 s on 4 vCPUs (AMD EPYC).", "r²SCAN+rVV10 search for saddles and their ends in our DFT code, with the learned potential PET-MAD choosing the steps (141 atoms): 903 s on 16 vCPUs (AMD EPYC).", "rev-vdW-DF2 single point in our DFT code, with a search for lower electronic states (141 atoms): 57 s on 16 vCPUs (AMD EPYC).", "RPBE single point in our DFT code, with a search for lower electronic states (141 atoms): 31 s on 16 vCPUs (AMD EPYC).", "HSE06-D3(BJ) single point in our DFT code, with a search for lower electronic states (141 atoms): 20 s on one H100.", "ωB97M-V single point in our DFT code, with a search for lower electronic states (141 atoms): 34 s on one H100.", "rev-vdW-DF2 single points on 2 structures in our DFT code, with a search for lower electronic states (141 atoms): 167 s on 16 vCPUs (AMD EPYC 9755).", "RPBE single points on 2 structures in our DFT code, with a search for lower electronic states (141 atoms): 85 s on 16 vCPUs (AMD EPYC).", "HSE06-D3(BJ) single points on 2 structures in our DFT code, with a search for lower electronic states (141 atoms): 35 s on one H100.", "ωB97M-V single points on 2 structures in our DFT code, with a search for lower electronic states (141 atoms): 63 s on one H100.", "r²SCAN+rVV10 force constants by finite differences in our DFT code, 3 runs (141 atoms): 895 to 1,963 s each on 16 vCPUs (AMD EPYC, Intel Xeon)."]}